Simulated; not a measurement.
{"material": "amorphous Ba₀.₇Si₀.₃O₁.₃ on 4H-SiC", "family": "amorphous insulators on GaN and silicon carbide", "design": {"channel": "4H-SiC", "host": "Ba", "guest": "Si", "share": 0.3, "nitrogen": 0}, "what": "one periodic stack of amorphous Ba₀.₇Si₀.₃O₁.₃ and 4H-SiC(0001), with two interfaces", "formula": "Ba28C120H24O64Si132", "method": "Quenched from the melt with the learned potential PET-MAD, and partly relaxed in r²SCAN with the channel's inner planes held. The barriers use this stack's line-up, HSE06 edges for the channel, and dielectric-dependent PBE0 edges for the vibrating glass. The channel is two mirrored halves, whose backs are capped with hydrogen and face each other across a gap.", "check_against_measurements": {"summary": "Barriers for holes were compared with 18 photoemission values from three groups, mostly of simple oxides on GaN. A change of insulator within one group's values was 0.63 eV off, against 1.03 eV for predicting no change, but among the metal oxides alone it was hardly better than predicting no change. Barriers for electrons failed the same check (1.6 eV off, no better than no change), and oxynitrides, the interface's own dipole and the other properties are unchecked.", "properties": {"barrier for holes": {"bar": "missed, with an error in a change of 0.63 eV, where 0.5 was allowed and predicting no change gives 1.03", "least_change_taken_as_resolved": "0.65 eV"}}, "failed": {"barrier for electrons": "an error in a change of 1.63 eV, against a bar of 0.50 and 1.60 for predicting no change"}}, "known_limit": "Against 12 measured cases on GaN and SiC, ten of this method's conduction edges were within about 0.8 eV, as often high as low. MgO's was about 3 eV too low, and that of an oxide of Al and Ti 1.5 eV too high. So a change in the barrier for electrons between insulators was no better than predicting none.", "caveats": ["By our own rule, a cell is partly crystallised if its cations' strongest Bragg peak is over half a perfect crystal's. Glassy ones have 0.15 to 0.4 of it, and some lie between.", "The hybrid's gaps of these glasses can miss those of real films by about 2 eV either way. Silica's is 9.9 eV against a measured 8.9 (Afanas'ev and Stesmans, 2000), and MgO's barriers on GaN are 2.3 eV for holes and 0.1 for electrons, against a measured 1.2 and 2.8 (Supardan and colleagues, 2019)."], "quench_ps": 13.8, "partly_crystallised": false, "strongest_bragg_peak_of_the_cations": 0.248, "barriers_ev": {"electrons": 1.103, "holes": 1.241}, "r2scan_gap_at_one_k_point_ev": 1.786, "largest_force_left_ev_angstrom": 0.102, "structure_from_learned_potential": {"lattice_angstrom": [[9.228, 5.328, 0.0], [-9.228, 5.328, 0.0], [0.0, 0.0, 50.278]], "sites_fractional": [["Si", 0.9995, 0.5039, 0.548], ["Si", 0.1699, 0.8331, 0.5466], ["Si", 0.9996, 0.9998, 0.5441], ["Si", 0.1671, 0.3361, 0.5438], ["Si", 0.3295, 0.6649, 0.5445], ["Si", 0.3356, 0.1724, 0.5479], ["Si", 0.5, 0.5019, 0.5439], ["Si", 0.67, 0.8369, 0.5439], ["Si", 0.5003, 0.0031, 0.5375], ["Si", 0.6662, 0.3317, 0.5471], ["Si", 0.828, 0.6625, 0.5475], ["Si", 0.8358, 0.1689, 0.5436], ["C", 0.1671, 0.6676, 0.5327], ["C", 0.3338, 0.0046, 0.5329], ["C", 0.1676, 0.1676, 0.5332], ["C", 0.3334, 0.5016, 0.5313], ["C", 0.4993, 0.8334, 0.5332], ["C", 0.5008, 0.3348, 0.5333], ["C", 0.666, 0.6691, 0.5327], ["C", 0.8342, 0.0013, 0.5311], ["C", 0.6688, 0.1679, 0.5319], ["C", 0.8313, 0.4988, 0.5336], ["C", 0.9999, 0.8317, 0.534], ["C", 0.0003, 0.3362, 0.5329], ["Si", 0.1657, 0.6661, 0.4954], ["Si", 0.3325, 0.001, 0.4946], ["Si", 0.1672, 0.167, 0.4953], ["Si", 0.3328, 0.4999, 0.4944], ["Si", 0.4995, 0.8324, 0.4943], ["Si", 0.5002, 0.3338, 0.4956], ["Si", 0.6672, 0.6668, 0.495], ["Si", 0.834, 0.0001, 0.4942], ["Si", 0.6678, 0.1681, 0.4941], ["Si", 0.833, 0.5002, 0.496], ["Si", 0.9995, 0.8319, 0.4958], ["Si", 0.0002, 0.3345, 0.4952], ["C", 0.1667, 0.5, 0.4826], ["C", 0.3333, 0.8333, 0.4826], ["C", 0.1667, 1.0, 0.4826], ["C", 0.3333, 0.3333, 0.4826], ["C", 0.5, 0.6667, 0.4826], ["C", 0.5, 0.1667, 0.4826], ["C", 0.6667, 0.5, 0.4826], ["C", 0.8333, 0.8333, 0.4826], ["C", 0.6667, 1.0, 0.4826], ["C", 0.8333, 0.3333, 0.4826], ["C", 0.0, 0.6667, 0.4826], ["C", 0.0, 0.1667, 0.4826], ["Si", 0.1667, 0.5, 0.4449], ["Si", 0.3333, 0.8333, 0.4449], ["Si", 0.1667, 1.0, 0.4449], ["Si", 0.3333, 0.3333, 0.4449], ["Si", 0.5, 0.6667, 0.4449], ["Si", 0.5, 0.1667, 0.4449], ["Si", 0.6667, 0.5, 0.4449], ["Si", 0.8333, 0.8333, 0.4449], ["Si", 0.6667, 1.0, 0.4449], ["Si", 0.8333, 0.3333, 0.4449], ["Si", 0.0, 0.6667, 0.4449], ["Si", 0.0, 0.1667, 0.4449], ["C", 0.1667, 0.6667, 0.4324], ["C", 0.3333, 0.0, 0.4324], ["C", 0.1667, 0.1667, 0.4324], ["C", 0.3333, 0.5, 0.4324], ["C", 0.5, 0.8333, 0.4324], ["C", 0.5, 0.3333, 0.4324], ["C", 0.6667, 0.6667, 0.4324], ["C", 0.8333, 0.0, 0.4324], ["C", 0.6667, 0.1667, 0.4324], ["C", 0.8333, 0.5, 0.4324], ["C", 0.0, 0.8333, 0.4324], ["C", 0.0, 0.3333, 0.4324], ["Si", 0.1667, 0.6667, 0.3948], ["Si", 0.3333, 0.0, 0.3948], ["Si", 0.1667, 0.1667, 0.3948], ["Si", 0.3333, 0.5, 0.3948], ["Si", 0.5, 0.8333, 0.3948], ["Si", 0.5, 0.3333, 0.3948], ["Si", 0.6667, 0.6667, 0.3948], ["Si", 0.8333, 0.0, 0.3948], ["Si", 0.6667, 0.1667, 0.3948], ["Si", 0.8333, 0.5, 0.3948], ["Si", 0.0, 0.8333, 0.3948], ["Si", 0.0, 0.3333, 0.3948], ["C", 1.0, 0.5, 0.3824], ["C", 0.1667, 0.8333, 0.3824], ["C", 0.0, 0.0, 0.3824], ["C", 0.1667, 0.3333, 0.3824], ["C", 0.3333, 0.6667, 0.3824], ["C", 0.3333, 0.1667, 0.3824], ["C", 0.5, 0.5, 0.3824], ["C", 0.6667, 0.8333, 0.3824], ["C", 0.5, 1.0, 0.3824], ["C", 0.6667, 0.3333, 0.3824], ["C", 0.8333, 0.6667, 0.3824], ["C", 0.8333, 0.1667, 0.3824], ["Si", 1.0, 0.5, 0.3447], ["Si", 0.1667, 0.8333, 0.3447], ["Si", 0.0, 0.0, 0.3447], ["Si", 0.1667, 0.3333, 0.3447], ["Si", 0.3333, 0.6667, 0.3447], ["Si", 0.3333, 0.1667, 0.3447], ["Si", 0.5, 0.5, 0.3447], ["Si", 0.6667, 0.8333, 0.3447], ["Si", 0.5, 1.0, 0.3447], ["Si", 0.6667, 0.3333, 0.3447], ["Si", 0.8333, 0.6667, 0.3447], ["Si", 0.8333, 0.1667, 0.3447], ["C", 0.1667, 0.6667, 0.3322], ["C", 0.3333, 0.0, 0.3322], ["C", 0.1667, 0.1667, 0.3322], ["C", 0.3333, 0.5, 0.3322], ["C", 0.5, 0.8333, 0.3322], ["C", 0.5, 0.3333, 0.3322], ["C", 0.6667, 0.6667, 0.3322], ["C", 0.8333, 0.0, 0.3322], ["C", 0.6667, 0.1667, 0.3322], ["C", 0.8333, 0.5, 0.3322], ["C", 0.0, 0.8333, 0.3322], ["C", 0.0, 0.3333, 0.3322], ["H", 0.1667, 0.6667, 0.3109], ["H", 0.3333, 0.0, 0.3109], ["H", 0.1667, 0.1667, 0.3109], ["H", 0.3333, 0.5, 0.3109], ["H", 0.5, 0.8333, 0.3109], ["H", 0.5, 0.3333, 0.3109], ["H", 0.6667, 0.6667, 0.3109], ["H", 0.8333, 0.0, 0.3109], ["H", 0.6667, 0.1667, 0.3109], ["H", 0.8333, 0.5, 0.3109], ["H", 0.0, 0.8333, 0.3109], ["H", 0.0, 0.3333, 0.3109], ["Si", 0.0002, 0.5051, 0.0006], ["Si", 0.1651, 0.8347, 0.9995], ["Si", 0.9932, 0.993, 0.9989], ["Si", 0.1668, 0.3346, 0.0076], ["Si", 0.3369, 0.6742, 0.0003], ["Si", 0.3355, 0.1712, 0.9971], ["Si", 0.5004, 0.4991, 0.9975], ["Si", 0.6674, 0.8351, 0.0013], ["Si", 0.5042, 0.004, 0.0001], ["Si", 0.6675, 0.336, 0.9981], ["Si", 0.8346, 0.6668, 0.0008], ["Si", 0.8369, 0.166, 0.9985], ["C", 0.1688, 0.6694, 0.0124], ["C", 0.3338, 0.0019, 0.0108], ["C", 0.1642, 0.1652, 0.0119], ["C", 0.335, 0.5037, 0.0116], ["C", 0.5012, 0.8358, 0.0136], ["C", 0.5, 0.335, 0.0117], ["C", 0.6667, 0.6664, 0.0118], ["C", 0.833, 0.0004, 0.0129], ["C", 0.6703, 0.1694, 0.0117], ["C", 0.8339, 0.5009, 0.013], ["C", 0.0005, 0.8331, 0.0131], ["C", 0.0001, 0.3372, 0.0123], ["Si", 0.1671, 0.6678, 0.0501], ["Si", 0.3337, 0.0008, 0.0492], ["Si", 0.1664, 0.1656, 0.0502], ["Si", 0.3347, 0.5013, 0.0505], ["Si", 0.5003, 0.8343, 0.0505], ["Si", 0.5004, 0.3336, 0.0491], ["Si", 0.667, 0.6661, 0.0497], ["Si", 0.8328, 0.9998, 0.05], ["Si", 0.667, 0.1669, 0.0494], ["Si", 0.833, 0.5001, 0.0501], ["Si", 0.9999, 0.8332, 0.0502], ["Si", 0.9988, 0.3338, 0.0507], ["C", 0.1667, 0.5, 0.0625], ["C", 0.3333, 0.8333, 0.0625], ["C", 0.1667, 1.0, 0.0625], ["C", 0.3333, 0.3333, 0.0625], ["C", 0.5, 0.6667, 0.0625], ["C", 0.5, 0.1667, 0.0625], ["C", 0.6667, 0.5, 0.0625], ["C", 0.8333, 0.8333, 0.0625], ["C", 0.6667, 1.0, 0.0625], ["C", 0.8333, 0.3333, 0.0625], ["C", 0.0, 0.6667, 0.0625], ["C", 0.0, 0.1667, 0.0625], ["Si", 0.1667, 0.5, 0.1002], ["Si", 0.3333, 0.8333, 0.1002], ["Si", 0.1667, 1.0, 0.1002], ["Si", 0.3333, 0.3333, 0.1002], ["Si", 0.5, 0.6667, 0.1002], ["Si", 0.5, 0.1667, 0.1002], ["Si", 0.6667, 0.5, 0.1002], ["Si", 0.8333, 0.8333, 0.1002], ["Si", 0.6667, 1.0, 0.1002], ["Si", 0.8333, 0.3333, 0.1002], ["Si", 0.0, 0.6667, 0.1002], ["Si", 0.0, 0.1667, 0.1002], ["C", 0.1667, 0.6667, 0.1127], ["C", 0.3333, 0.0, 0.1127], ["C", 0.1667, 0.1667, 0.1127], ["C", 0.3333, 0.5, 0.1127], ["C", 0.5, 0.8333, 0.1127], ["C", 0.5, 0.3333, 0.1127], ["C", 0.6667, 0.6667, 0.1127], ["C", 0.8333, 0.0, 0.1127], ["C", 0.6667, 0.1667, 0.1127], ["C", 0.8333, 0.5, 0.1127], ["C", 0.0, 0.8333, 0.1127], ["C", 0.0, 0.3333, 0.1127], ["Si", 0.1667, 0.6667, 0.1502], ["Si", 0.3333, 0.0, 0.1502], ["Si", 0.1667, 0.1667, 0.1502], ["Si", 0.3333, 0.5, 0.1502], ["Si", 0.5, 0.8333, 0.1502], ["Si", 0.5, 0.3333, 0.1502], ["Si", 0.6667, 0.6667, 0.1502], ["Si", 0.8333, 0.0, 0.1502], ["Si", 0.6667, 0.1667, 0.1502], ["Si", 0.8333, 0.5, 0.1502], ["Si", 0.0, 0.8333, 0.1502], ["Si", 0.0, 0.3333, 0.1502], ["C", 1.0, 0.5, 0.1626], ["C", 0.1667, 0.8333, 0.1626], ["C", 0.0, 0.0, 0.1626], ["C", 0.1667, 0.3333, 0.1626], ["C", 0.3333, 0.6667, 0.1626], ["C", 0.3333, 0.1667, 0.1626], ["C", 0.5, 0.5, 0.1626], ["C", 0.6667, 0.8333, 0.1626], ["C", 0.5, 1.0, 0.1626], ["C", 0.6667, 0.3333, 0.1626], ["C", 0.8333, 0.6667, 0.1626], ["C", 0.8333, 0.1667, 0.1626], ["Si", 1.0, 0.5, 0.2003], ["Si", 0.1667, 0.8333, 0.2003], ["Si", 0.0, 0.0, 0.2003], ["Si", 0.1667, 0.3333, 0.2003], ["Si", 0.3333, 0.6667, 0.2003], ["Si", 0.3333, 0.1667, 0.2003], ["Si", 0.5, 0.5, 0.2003], ["Si", 0.6667, 0.8333, 0.2003], ["Si", 0.5, 1.0, 0.2003], ["Si", 0.6667, 0.3333, 0.2003], ["Si", 0.8333, 0.6667, 0.2003], ["Si", 0.8333, 0.1667, 0.2003], ["C", 0.1667, 0.6667, 0.2129], ["C", 0.3333, 0.0, 0.2129], ["C", 0.1667, 0.1667, 0.2129], ["C", 0.3333, 0.5, 0.2129], ["C", 0.5, 0.8333, 0.2129], ["C", 0.5, 0.3333, 0.2129], ["C", 0.6667, 0.6667, 0.2129], ["C", 0.8333, 0.0, 0.2129], ["C", 0.6667, 0.1667, 0.2129], ["C", 0.8333, 0.5, 0.2129], ["C", 0.0, 0.8333, 0.2129], ["C", 0.0, 0.3333, 0.2129], ["H", 0.1667, 0.6667, 0.2341], ["H", 0.3333, 0.0, 0.2341], ["H", 0.1667, 0.1667, 0.2341], ["H", 0.3333, 0.5, 0.2341], ["H", 0.5, 0.8333, 0.2341], ["H", 0.5, 0.3333, 0.2341], ["H", 0.6667, 0.6667, 0.2341], ["H", 0.8333, 0.0, 0.2341], ["H", 0.6667, 0.1667, 0.2341], ["H", 0.8333, 0.5, 0.2341], ["H", 0.0, 0.8333, 0.2341], ["H", 0.0, 0.3333, 0.2341], ["O", 0.3584, 0.2339, 0.7595], ["Si", 0.4415, 0.8628, 0.6815], ["Ba", 0.7597, 0.4673, 0.8427], ["O", 0.3214, 0.1744, 0.966], ["Ba", 0.6086, 0.4145, 0.6161], ["Ba", 0.3626, 0.4094, 0.799], ["O", 0.9823, 0.9778, 0.9677], ["Ba", 0.2076, 0.0137, 0.6815], ["O", 0.139, 0.8069, 0.9669], ["O", 0.0114, 0.1991, 0.8047], ["O", 0.4526, 0.2125, 0.7113], ["Ba", 0.6078, 0.7478, 0.6266], ["O", 0.7187, 0.0856, 0.8092], ["O", 0.6486, 0.8336, 0.9685], ["O", 0.5523, 0.2278, 0.6612], ["O", 0.8323, 0.1513, 0.5762], ["O", 0.9303, 0.0247, 0.8459], ["O", 0.0051, 0.7329, 0.7745], ["O", 0.2677, 0.8, 0.6829], ["O", 0.8045, 0.6545, 0.579], ["Ba", 0.4729, 0.1343, 0.8065], ["O", 0.4913, 0.5093, 0.966], ["O", 0.9344, 0.4749, 0.6472], ["Si", 0.0515, 0.8139, 0.8032], ["O", 0.7316, 0.3002, 0.7031], ["O", 0.0958, 0.4106, 0.7053], ["O", 0.3429, 0.6514, 0.5774], ["Si", 0.5128, 0.8457, 0.9553], ["O", 0.5596, 0.7493, 0.8455], ["Ba", 0.813, 0.3013, 0.9326], ["O", 0.7325, 0.6376, 0.6455], ["O", 0.0162, 0.9524, 0.8012], ["Ba", 0.397, 0.9987, 0.6095], ["O", 0.299, 0.9737, 0.7402], ["O", 0.8495, 0.6652, 0.9677], ["O", 0.0085, 0.5149, 0.5792], ["O", 0.3426, 0.4935, 0.62], ["O", 0.9957, 0.8101, 0.7092], ["Ba", 0.1184, 0.319, 0.8668], ["Si", 0.0633, 0.2508, 0.694], ["Si", 0.3333, 0.5018, 0.5888], ["O", 0.002, 0.5253, 0.9676], ["O", 0.1619, 0.202, 0.7109], ["Si", 0.9925, 0.667, 0.9544], ["O", 0.4748, 0.7573, 0.7003], ["O", 0.2917, 0.5322, 0.8362], ["O", 0.223, 0.879, 0.8093], ["O", 0.9591, 0.7087, 0.8274], ["O", 0.5133, 0.9882, 0.9673], ["O", 0.7593, 0.9353, 0.7531], ["Ba", 0.1339, 0.7014, 0.7274], ["O", 0.1942, 0.8428, 0.5778], ["O", 0.6858, 0.8649, 0.5768], ["Ba", 0.2319, 0.6198, 0.9167], ["O", 0.6782, 0.3453, 0.9668], ["Si", 0.8737, 0.2365, 0.8107], ["Ba", 0.8303, 0.2054, 0.7413], ["O", 0.0571, 0.3476, 0.912], ["Ba", 0.7344, 0.4856, 0.7609], ["Ba", 0.1834, 0.5429, 0.656], ["O", 0.3331, 0.1721, 0.5797], ["Ba", 0.0592, 0.0026, 0.748], ["Si", 0.8325, 0.0099, 0.5884], ["Ba", 0.1532, 0.5902, 0.8021], ["Ba", 0.8093, 0.2023, 0.6526], ["O", 0.8377, 0.0147, 0.6197], ["O", 0.6062, 0.4369, 0.8055], ["Ba", 0.7239, 0.8422, 0.8038], ["O", 0.5004, 0.1071, 0.8549], ["O", 0.8935, 0.1241, 0.6971], ["Ba", 0.7535, 0.8263, 0.7056], ["O", 0.5677, 0.1646, 0.7553], ["O", 0.3357, 0.6117, 0.7673], ["Si", 0.4004, 0.6477, 0.859], ["O", 0.1929, 0.9728, 0.6331], ["O", 0.3603, 0.702, 0.9675], ["O", 0.6436, 0.5768, 0.726], ["O", 0.3317, 0.7504, 0.868], ["Ba", 0.6363, 0.641, 0.9295], ["O", 0.8964, 0.3554, 0.7879], ["Ba", 0.1483, 0.1653, 0.6179], ["Ba", 0.3759, 0.4664, 0.7249], ["Si", 0.4188, 0.1454, 0.7424], ["Ba", 0.6549, 0.0056, 0.8643], ["Ba", 0.8163, 0.5571, 0.6829], ["O", 0.8673, 0.1782, 0.9672], ["Ba", 0.9949, 0.6955, 0.6131], ["O", 0.481, 0.5061, 0.5768], ["O", 0.6523, 0.2987, 0.5781], ["O", 0.9756, 0.0055, 0.5768], ["Si", 0.5708, 0.198, 0.692], ["O", 0.2157, 0.1692, 0.8307], ["O", 0.52, 0.8304, 0.9242], ["Ba", 0.1275, 0.188, 0.9416], ["O", 0.4977, 0.8803, 0.6511], ["O", 0.19, 0.3586, 0.5766], ["O", 0.5313, 0.0262, 0.6961], ["O", 0.1002, 0.2672, 0.6621], ["Ba", 0.246, 0.9283, 0.8619], ["O", 0.8975, 0.3127, 0.8399], ["Ba", 0.4967, 0.868, 0.7495], ["O", 0.3947, 0.552, 0.885], ["O", 0.9814, 0.6459, 0.9233], ["Si", 0.0477, 0.0865, 0.8225]]}, "structure_after_r2scan": {"lattice_angstrom": [[9.228, 5.328, 0.0], [-9.228, 5.328, 0.0], [0.0, 0.0, 50.278]], "sites_fractional": [["Si", 0.9986, 0.4997, 0.5474], ["Si", 0.1663, 0.8293, 0.5468], ["Si", 0.9984, 0.998, 0.5439], ["Si", 0.1657, 0.3327, 0.544], ["Si", 0.3279, 0.6615, 0.5448], ["Si", 0.3353, 0.1684, 0.5482], ["Si", 0.4992, 0.4999, 0.5441], ["Si", 0.6688, 0.8348, 0.5438], ["Si", 0.4998, 0.0015, 0.5377], ["Si", 0.6671, 0.3329, 0.5472], ["Si", 0.8288, 0.6631, 0.5477], ["Si", 0.8346, 0.1669, 0.5438], ["C", 0.1662, 0.6654, 0.5327], ["C", 0.3322, 0.001, 0.5332], ["C", 0.1674, 0.1655, 0.5334], ["C", 0.3324, 0.4993, 0.5315], ["C", 0.4979, 0.8312, 0.5333], ["C", 0.5001, 0.3331, 0.5335], ["C", 0.6649, 0.6671, 0.5328], ["C", 0.8329, 0.9996, 0.531], ["C", 0.6681, 0.1672, 0.5322], ["C", 0.8319, 0.4989, 0.5335], ["C", 0.9994, 0.8312, 0.5337], ["C", 0.9995, 0.333, 0.5327], ["Si", 0.1655, 0.6656, 0.4955], ["Si", 0.3324, 0.0004, 0.4948], ["Si", 0.1673, 0.1666, 0.4954], ["Si", 0.3324, 0.4995, 0.4946], ["Si", 0.4991, 0.832, 0.4943], ["Si", 0.5001, 0.3336, 0.4958], ["Si", 0.6671, 0.6665, 0.4952], ["Si", 0.8338, 0.9998, 0.4943], ["Si", 0.6676, 0.1679, 0.4943], ["Si", 0.833, 0.5002, 0.4961], ["Si", 0.9994, 0.8317, 0.4958], ["Si", 0.0, 0.3335, 0.4952], ["C", 0.1667, 0.5, 0.4826], ["C", 0.3333, 0.8333, 0.4826], ["C", 0.1667, 1.0, 0.4826], ["C", 0.3333, 0.3333, 0.4826], ["C", 0.5, 0.6667, 0.4826], ["C", 0.5, 0.1667, 0.4826], ["C", 0.6667, 0.5, 0.4826], ["C", 0.8333, 0.8333, 0.4826], ["C", 0.6667, 1.0, 0.4826], ["C", 0.8333, 0.3333, 0.4826], ["C", 0.0, 0.6667, 0.4826], ["C", 0.0, 0.1667, 0.4826], ["Si", 0.1667, 0.5, 0.4449], ["Si", 0.3333, 0.8333, 0.4449], ["Si", 0.1667, 1.0, 0.4449], ["Si", 0.3333, 0.3333, 0.4449], ["Si", 0.5, 0.6667, 0.4449], ["Si", 0.5, 0.1667, 0.4449], ["Si", 0.6667, 0.5, 0.4449], ["Si", 0.8333, 0.8333, 0.4449], ["Si", 0.6667, 1.0, 0.4449], ["Si", 0.8333, 0.3333, 0.4449], ["Si", 0.0, 0.6667, 0.4449], ["Si", 0.0, 0.1667, 0.4449], ["C", 0.1667, 0.6667, 0.4324], ["C", 0.3333, 0.0, 0.4324], ["C", 0.1667, 0.1667, 0.4324], ["C", 0.3333, 0.5, 0.4324], ["C", 0.5, 0.8333, 0.4324], ["C", 0.5, 0.3333, 0.4324], ["C", 0.6667, 0.6667, 0.4324], ["C", 0.8333, 0.0, 0.4324], ["C", 0.6667, 0.1667, 0.4324], ["C", 0.8333, 0.5, 0.4324], ["C", 0.0, 0.8333, 0.4324], ["C", 0.0, 0.3333, 0.4324], ["Si", 0.1667, 0.6667, 0.3948], ["Si", 0.3333, 0.0, 0.3948], ["Si", 0.1667, 0.1667, 0.3948], ["Si", 0.3333, 0.5, 0.3948], ["Si", 0.5, 0.8333, 0.3948], ["Si", 0.5, 0.3333, 0.3948], ["Si", 0.6667, 0.6667, 0.3948], ["Si", 0.8333, 0.0, 0.3948], ["Si", 0.6667, 0.1667, 0.3948], ["Si", 0.8333, 0.5, 0.3948], ["Si", 0.0, 0.8333, 0.3948], ["Si", 0.0, 0.3333, 0.3948], ["C", 1.0, 0.5, 0.3824], ["C", 0.1667, 0.8333, 0.3824], ["C", 0.0, 0.0, 0.3824], ["C", 0.1667, 0.3333, 0.3824], ["C", 0.3333, 0.6667, 0.3824], ["C", 0.3333, 0.1667, 0.3824], ["C", 0.5, 0.5, 0.3824], ["C", 0.6667, 0.8333, 0.3824], ["C", 0.5, 1.0, 0.3824], ["C", 0.6667, 0.3333, 0.3824], ["C", 0.8333, 0.6667, 0.3824], ["C", 0.8333, 0.1667, 0.3824], ["Si", 1.0, 0.5, 0.3447], ["Si", 0.1667, 0.8333, 0.3447], ["Si", 0.0, 0.0, 0.3447], ["Si", 0.1667, 0.3333, 0.3447], ["Si", 0.3333, 0.6667, 0.3447], ["Si", 0.3333, 0.1667, 0.3447], ["Si", 0.5, 0.5, 0.3447], ["Si", 0.6667, 0.8333, 0.3447], ["Si", 0.5, 1.0, 0.3447], ["Si", 0.6667, 0.3333, 0.3447], ["Si", 0.8333, 0.6667, 0.3447], ["Si", 0.8333, 0.1667, 0.3447], ["C", 0.1667, 0.6667, 0.3322], ["C", 0.3333, 0.0, 0.3322], ["C", 0.1667, 0.1667, 0.3322], ["C", 0.3333, 0.5, 0.3322], ["C", 0.5, 0.8333, 0.3322], ["C", 0.5, 0.3333, 0.3322], ["C", 0.6667, 0.6667, 0.3322], ["C", 0.8333, 0.0, 0.3322], ["C", 0.6667, 0.1667, 0.3322], ["C", 0.8333, 0.5, 0.3322], ["C", 0.0, 0.8333, 0.3322], ["C", 0.0, 0.3333, 0.3322], ["H", 0.1667, 0.6667, 0.3109], ["H", 0.3333, 0.0, 0.3109], ["H", 0.1667, 0.1667, 0.3109], ["H", 0.3333, 0.5, 0.3109], ["H", 0.5, 0.8333, 0.3109], ["H", 0.5, 0.3333, 0.3109], ["H", 0.6667, 0.6667, 0.3109], ["H", 0.8333, 0.0, 0.3109], ["H", 0.6667, 0.1667, 0.3109], ["H", 0.8333, 0.5, 0.3109], ["H", 0.0, 0.8333, 0.3109], ["H", 0.0, 0.3333, 0.3109], ["Si", 0.9997, 0.5039, 0.0007], ["Si", 0.1645, 0.8331, 0.9995], ["Si", 0.9927, 0.9922, 0.9989], ["Si", 0.1667, 0.3346, 0.0083], ["Si", 0.3363, 0.6732, 0.0004], ["Si", 0.3361, 0.1685, 0.9973], ["Si", 0.4977, 0.4964, 0.9978], ["Si", 0.6669, 0.8337, 0.001], ["Si", 0.5036, 0.0026, 0.0], ["Si", 0.6666, 0.3354, 0.9981], ["Si", 0.8346, 0.666, 0.0006], ["Si", 0.8359, 0.1656, 0.9987], ["C", 0.1684, 0.6682, 0.0125], ["C", 0.3336, 0.9999, 0.0109], ["C", 0.1646, 0.1652, 0.0117], ["C", 0.3346, 0.5038, 0.0121], ["C", 0.5013, 0.8351, 0.0135], ["C", 0.4994, 0.3335, 0.0118], ["C", 0.6662, 0.6651, 0.0114], ["C", 0.8321, 0.9992, 0.0127], ["C", 0.6693, 0.1687, 0.0116], ["C", 0.8335, 0.5002, 0.013], ["C", 0.0003, 0.8326, 0.013], ["C", 0.9995, 0.3363, 0.0126], ["Si", 0.167, 0.6675, 0.05], ["Si", 0.3336, 0.0001, 0.0492], ["Si", 0.1664, 0.1655, 0.0502], ["Si", 0.3345, 0.5014, 0.0506], ["Si", 0.5002, 0.8342, 0.0504], ["Si", 0.5003, 0.3332, 0.0491], ["Si", 0.667, 0.6657, 0.0495], ["Si", 0.8324, 0.9994, 0.0499], ["Si", 0.6667, 0.1666, 0.0493], ["Si", 0.8329, 0.5, 0.05], ["Si", 0.9998, 0.833, 0.05], ["Si", 0.9987, 0.3337, 0.0508], ["C", 0.1667, 0.5, 0.0625], ["C", 0.3333, 0.8333, 0.0625], ["C", 0.1667, 1.0, 0.0625], ["C", 0.3333, 0.3333, 0.0625], ["C", 0.5, 0.6667, 0.0625], ["C", 0.5, 0.1667, 0.0625], ["C", 0.6667, 0.5, 0.0625], ["C", 0.8333, 0.8333, 0.0625], ["C", 0.6667, 1.0, 0.0625], ["C", 0.8333, 0.3333, 0.0625], ["C", 0.0, 0.6667, 0.0625], ["C", 0.0, 0.1667, 0.0625], ["Si", 0.1667, 0.5, 0.1002], ["Si", 0.3333, 0.8333, 0.1002], ["Si", 0.1667, 1.0, 0.1002], ["Si", 0.3333, 0.3333, 0.1002], ["Si", 0.5, 0.6667, 0.1002], ["Si", 0.5, 0.1667, 0.1002], ["Si", 0.6667, 0.5, 0.1002], ["Si", 0.8333, 0.8333, 0.1002], ["Si", 0.6667, 1.0, 0.1002], ["Si", 0.8333, 0.3333, 0.1002], ["Si", 0.0, 0.6667, 0.1002], ["Si", 0.0, 0.1667, 0.1002], ["C", 0.1667, 0.6667, 0.1127], ["C", 0.3333, 0.0, 0.1127], ["C", 0.1667, 0.1667, 0.1127], ["C", 0.3333, 0.5, 0.1127], ["C", 0.5, 0.8333, 0.1127], ["C", 0.5, 0.3333, 0.1127], ["C", 0.6667, 0.6667, 0.1127], ["C", 0.8333, 0.0, 0.1127], ["C", 0.6667, 0.1667, 0.1127], ["C", 0.8333, 0.5, 0.1127], ["C", 0.0, 0.8333, 0.1127], ["C", 0.0, 0.3333, 0.1127], ["Si", 0.1667, 0.6667, 0.1502], ["Si", 0.3333, 0.0, 0.1502], ["Si", 0.1667, 0.1667, 0.1502], ["Si", 0.3333, 0.5, 0.1502], ["Si", 0.5, 0.8333, 0.1502], ["Si", 0.5, 0.3333, 0.1502], ["Si", 0.6667, 0.6667, 0.1502], ["Si", 0.8333, 0.0, 0.1502], ["Si", 0.6667, 0.1667, 0.1502], ["Si", 0.8333, 0.5, 0.1502], ["Si", 0.0, 0.8333, 0.1502], ["Si", 0.0, 0.3333, 0.1502], ["C", 1.0, 0.5, 0.1626], ["C", 0.1667, 0.8333, 0.1626], ["C", 0.0, 0.0, 0.1626], ["C", 0.1667, 0.3333, 0.1626], ["C", 0.3333, 0.6667, 0.1626], ["C", 0.3333, 0.1667, 0.1626], ["C", 0.5, 0.5, 0.1626], ["C", 0.6667, 0.8333, 0.1626], ["C", 0.5, 1.0, 0.1626], ["C", 0.6667, 0.3333, 0.1626], ["C", 0.8333, 0.6667, 0.1626], ["C", 0.8333, 0.1667, 0.1626], ["Si", 1.0, 0.5, 0.2003], ["Si", 0.1667, 0.8333, 0.2003], ["Si", 0.0, 0.0, 0.2003], ["Si", 0.1667, 0.3333, 0.2003], ["Si", 0.3333, 0.6667, 0.2003], ["Si", 0.3333, 0.1667, 0.2003], ["Si", 0.5, 0.5, 0.2003], ["Si", 0.6667, 0.8333, 0.2003], ["Si", 0.5, 1.0, 0.2003], ["Si", 0.6667, 0.3333, 0.2003], ["Si", 0.8333, 0.6667, 0.2003], ["Si", 0.8333, 0.1667, 0.2003], ["C", 0.1667, 0.6667, 0.2129], ["C", 0.3333, 0.0, 0.2129], ["C", 0.1667, 0.1667, 0.2129], ["C", 0.3333, 0.5, 0.2129], ["C", 0.5, 0.8333, 0.2129], ["C", 0.5, 0.3333, 0.2129], ["C", 0.6667, 0.6667, 0.2129], ["C", 0.8333, 0.0, 0.2129], ["C", 0.6667, 0.1667, 0.2129], ["C", 0.8333, 0.5, 0.2129], ["C", 0.0, 0.8333, 0.2129], ["C", 0.0, 0.3333, 0.2129], ["H", 0.1667, 0.6667, 0.2341], ["H", 0.3333, 0.0, 0.2341], ["H", 0.1667, 0.1667, 0.2341], ["H", 0.3333, 0.5, 0.2341], ["H", 0.5, 0.8333, 0.2341], ["H", 0.5, 0.3333, 0.2341], ["H", 0.6667, 0.6667, 0.2341], ["H", 0.8333, 0.0, 0.2341], ["H", 0.6667, 0.1667, 0.2341], ["H", 0.8333, 0.5, 0.2341], ["H", 0.0, 0.8333, 0.2341], ["H", 0.0, 0.3333, 0.2341], ["O", 0.3582, 0.1892, 0.7623], ["Si", 0.4388, 0.8216, 0.6844], ["Ba", 0.7507, 0.4091, 0.8471], ["O", 0.3222, 0.1663, 0.9661], ["Ba", 0.5624, 0.3618, 0.6169], ["Ba", 0.3607, 0.3602, 0.8032], ["O", 0.985, 0.9813, 0.9675], ["Ba", 0.1969, 0.9735, 0.6835], ["O", 0.1389, 0.8039, 0.9669], ["O", 0.0103, 0.1491, 0.808], ["O", 0.4451, 0.1632, 0.7134], ["Ba", 0.6211, 0.7256, 0.625], ["O", 0.7197, 0.0451, 0.8131], ["O", 0.6468, 0.8298, 0.9681], ["O", 0.5475, 0.1878, 0.6631], ["O", 0.8294, 0.1476, 0.5765], ["O", 0.9298, 0.9889, 0.8514], ["O", 0.0025, 0.692, 0.778], ["O", 0.2673, 0.769, 0.6869], ["O", 0.8096, 0.6608, 0.5791], ["Ba", 0.4789, 0.0879, 0.8084], ["O", 0.4794, 0.5002, 0.9663], ["O", 0.9497, 0.4506, 0.6517], ["Si", 0.0469, 0.7653, 0.8074], ["O", 0.7274, 0.2642, 0.7048], ["O", 0.0892, 0.362, 0.7087], ["O", 0.3394, 0.645, 0.578], ["Si", 0.5112, 0.843, 0.9552], ["O", 0.5657, 0.7146, 0.8499], ["Ba", 0.8025, 0.2936, 0.9327], ["O", 0.7166, 0.585, 0.644], ["O", 0.0062, 0.9004, 0.8069], ["Ba", 0.381, 0.9526, 0.611], ["O", 0.295, 0.928, 0.7435], ["O", 0.8504, 0.6639, 0.9674], ["O", 0.007, 0.5008, 0.5786], ["O", 0.3403, 0.4795, 0.6203], ["O", 0.9855, 0.7657, 0.712], ["Ba", 0.1175, 0.2806, 0.8703], ["Si", 0.0623, 0.2052, 0.6969], ["Si", 0.3296, 0.494, 0.5892], ["O", 0.0013, 0.5219, 0.9676], ["O", 0.1502, 0.1517, 0.7159], ["Si", 0.9933, 0.6641, 0.9544], ["O", 0.4671, 0.7145, 0.7039], ["O", 0.299, 0.4908, 0.8406], ["O", 0.2201, 0.8366, 0.8131], ["O", 0.9575, 0.6527, 0.8308], ["O", 0.5133, 0.986, 0.9672], ["O", 0.7538, 0.8934, 0.7563], ["Ba", 0.1198, 0.6558, 0.7295], ["O", 0.1816, 0.8319, 0.5782], ["O", 0.6822, 0.8626, 0.5768], ["Ba", 0.2269, 0.6066, 0.9175], ["O", 0.675, 0.3455, 0.9667], ["Si", 0.8773, 0.1935, 0.8126], ["Ba", 0.8267, 0.161, 0.742], ["O", 0.0462, 0.3367, 0.9124], ["Ba", 0.7315, 0.4387, 0.7639], ["Ba", 0.1968, 0.511, 0.6611], ["O", 0.3355, 0.1632, 0.5802], ["Ba", 0.0593, 0.9581, 0.7532], ["Si", 0.8301, 0.0064, 0.5883], ["Ba", 0.1501, 0.5443, 0.8075], ["Ba", 0.8148, 0.1803, 0.6556], ["O", 0.8361, 0.0046, 0.6197], ["O", 0.6035, 0.3809, 0.8085], ["Ba", 0.7169, 0.7977, 0.8066], ["O", 0.516, 0.0919, 0.8582], ["O", 0.8906, 0.0799, 0.6973], ["Ba", 0.7481, 0.7846, 0.7099], ["O", 0.5658, 0.1194, 0.7571], ["O", 0.343, 0.5659, 0.7732], ["Si", 0.4041, 0.6149, 0.8626], ["O", 0.1893, 0.9469, 0.6345], ["O", 0.3593, 0.6999, 0.9674], ["O", 0.6363, 0.5319, 0.7299], ["O", 0.334, 0.7205, 0.8688], ["Ba", 0.6314, 0.6325, 0.9303], ["O", 0.9006, 0.3051, 0.7885], ["Ba", 0.1445, 0.1402, 0.6181], ["Ba", 0.3693, 0.4183, 0.7292], ["Si", 0.4156, 0.0995, 0.7447], ["Ba", 0.6553, 0.9698, 0.8689], ["Ba", 0.8034, 0.5155, 0.6831], ["O", 0.8672, 0.1808, 0.9674], ["Ba", 0.9784, 0.6523, 0.6133], ["O", 0.479, 0.5019, 0.5771], ["O", 0.6596, 0.3068, 0.5784], ["O", 0.9734, 0.0038, 0.5766], ["Si", 0.5669, 0.1561, 0.6939], ["O", 0.2112, 0.1201, 0.8354], ["O", 0.52, 0.8296, 0.924], ["Ba", 0.1338, 0.2076, 0.946], ["O", 0.4833, 0.8223, 0.6536], ["O", 0.1879, 0.3507, 0.5769], ["O", 0.5392, 0.988, 0.6973], ["O", 0.1178, 0.2292, 0.6659], ["Ba", 0.2539, 0.9093, 0.8647], ["O", 0.9102, 0.2817, 0.8408], ["Ba", 0.4853, 0.8177, 0.7529], ["O", 0.3984, 0.5302, 0.8902], ["O", 0.9844, 0.643, 0.9232], ["Si", 0.0426, 0.0393, 0.8273]]}, "definitions": "The barrier for holes is the channel's valence edge less the insulator's, and that for electrons is the insulator's conduction edge less the channel's. By our own rule, the glass's valence edge passes over one filled level for every 20 anions, which in oxides usually puts it 0.2 to 0.7 eV under the highest, and with nitrogen can put it further. Its conduction edge passes over up to as many empty levels that are spread over fewer than ten atoms.", "run_times": ["r²SCAN and HSE06 on the channel's crystal (8 atoms): 8 s on 16 vCPUs (Intel Xeon).", "melt, quench and vibrations of the glass with PET-MAD, 6 runs (99 atoms): 3,023 to 3,166 s each on 4 vCPUs (AMD EPYC).", "r²SCAN relaxation of the glass in the DFT code, 6 runs (99 atoms): 298 to 809 s each on 16 vCPUs (AMD EPYC, Intel Xeon).", "levels of the glass in the DFT code, once with HSE06 and twice with dielectric-dependent PBE0, 6 runs (99 atoms): 233 to 550 s each on 16 vCPUs (AMD EPYC, Intel Xeon).", "melt and quench of the insulator on the channel with PET-MAD, 10 runs (272 atoms): 1,048 to 2,804 s each on 16 vCPUs (AMD EPYC, Intel Xeon).", "r²SCAN relaxation of the stack in the DFT code, 10 runs (368 atoms): 197 to 683 s each on 16 vCPUs (AMD EPYC, Intel Xeon)."]}